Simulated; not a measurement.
{"formula": "Hg2SeBrCl", "space_group": "C2/m", "property": "orbital make-up of the electronic states", "method": {"name": "r²SCAN+rVV10, with Löwdin's projections of the states", "program": "our DFT code", "known_error": "In our tests on 61 crystals, our DFT code and VASP agreed within 0.05 eV on a centre and 1 point on a share nine times in ten, but another choice of orbitals often changes a share by 10 to 60% of itself, and typically moves a centre by 0.1 eV, or by 0.3 for an early metal's d and 0.7 for a metal's p."}, "notes": ["Our DFT code projects the states on free atoms' orbitals, made orthogonal by Löwdin's method, and our own script averages over energy, so counts and shares are approximate.", "A shell's centre is the mean energy of the middle 80% of its filled states, over all its element's atoms, and its marks are the means around their 10% and 90% points. Its count includes its share of the bonds, so a formally empty shell has one too.", "Energies are from the valence-band top, and states are counted down to −17 eV. A shell may have gaps between its marks, so its centre is a mean and needn't be a level. Weight in a distant band can pull a mark far out, and the centre too.", "The shares of the highest filled and the lowest empty state are means over any states that are degenerate with them. Those within 0.3 eV can differ, since a flatter band nearby can outweigh that state.", "These states are calculated without spin–orbit coupling, which would split Br 4p, Hg 5d and Se 4p.", "The remaining notes are on the crystal's structure and ground state.", "The gap in r²SCAN+rVV10 is typically 20 to 30% too narrow, by our tests."], "caution": "Some of these results are doubtful; see the notes after them.", "values": {"filled_shells": {"Hg 5d": {"electrons_per_atom": 9.9, "centre_eV": -5.98, "lower_mark_eV": -6.7, "upper_mark_eV": -4.9}, "Se 4p": {"electrons_per_atom": 4.7, "centre_eV": -1.97, "lower_mark_eV": -5.9, "upper_mark_eV": -0.3}, "Br 4p": {"electrons_per_atom": 5.6, "centre_eV": -1.71, "lower_mark_eV": -4.2, "upper_mark_eV": -0.6}, "Cl 3p": {"electrons_per_atom": 5.6, "centre_eV": -2.41, "lower_mark_eV": -5.0, "upper_mark_eV": -1.1}}, "shares_within_0.3_eV_of_the_valence_band_top_percent": {"Se 4p": 58, "Br 4p": 23, "Hg 5d": 9, "Cl 3p": 6, "the rest": 4}, "shares_within_0.3_eV_of_the_conduction_band_bottom_percent": {"Se 4p": 30, "Br 4p": 5, "Hg 5d": 4, "Cl 3p": 4, "the rest": 56}, "shares_of_the_highest_filled_state_percent": {"Se 4p": 63, "Br 4p": 20, "Hg 5d": 12, "Cl 3p": 3, "the rest": 2}, "shares_of_the_lowest_empty_state_percent": {"Se 4p": 31, "Hg 5d": 5, "Cl 3p": 4, "Br 4p": 3, "the rest": 57}}, "structure": {"cell": {"a": 13.376, "b": 4.423, "c": 10.617, "beta": 110.63}, "sites": [["Hg", "4i", 0.0699, 0, 0.3651], ["Hg", "4i", 0.3492, 0, 0.153], ["Se", "4i", 0.454, 0, 0.769], ["Br", "4i", 0.1685, 0, 0.6292], ["Cl", "4i", 0.1599, 0, 0.0545]], "relaxed_in": "r²SCAN+rVV10", "starting_structure": "a calculated one from the Alexandria database"}, "ground_state": {"method": "r²SCAN+rVV10", "program": "our DFT code", "energy_above_hull_meV_per_atom": 56, "magnetic_order": "none"}, "notes_on_the_results": {"notes": ["The rest of the states lies in shells that aren't named, such as most elements' outer s, or in no orbital, as between the atoms. At the conduction-band bottom it is so large that the named shells are a poor description. Most metals' empty p shells aren't projected on, so their neighbours' counts and shares take in part of that weight."]}, "run_times": {"this_property": ["Our DFT code, r²SCAN+rVV10 single point with density of states (10 atoms, 6×6×6 k-mesh, 14×14×14 k-mesh for the density of states): 2.5 min on 16 vCPUs (Intel Xeon)."]}}